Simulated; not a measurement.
{"formula": "Zn3Al13", "space_group": "Amm2", "property": "electric field gradients and quadrupole couplings", "method": {"name": "r²SCAN", "program": "dft", "known_error": "In our tests on 74 crystals, 83 quadrupole couplings of various elements lay typically 10% from the measured ones, and within 25% four times in five, though small ones can be far off."}, "notes": ["The gradients are for atoms at rest. Vzz is the tensor's principal value of largest size. A coupling is the size of eQVzz/h, for the isotope's tabulated quadrupole moment Q (Stone, IAEA, INDC(NDS)-0833, 2021). A site's number counts its element's sites in the structure's order."], "caution": "Some of these results are doubtful; see the notes after them.", "structure": {"cell": {"a": 8.02, "b": 7.903, "c": 7.944}, "sites": [["Zn", "2a", 0, 0, 0], ["Zn", "4c", 0.2498, 0, 0.2519], ["Al", "2a", 0, 0, 0.5012], ["Al", "2b", 0.5, 0, 0.002], ["Al", "2b", 0.5, 0, 0.5018], ["Al", "4c", 0.2498, 0, 0.7514], ["Al", "4d", 0, 0.2479, 0.2511], ["Al", "4e", 0.5, 0.2489, 0.2517], ["Al", "8f", 0.2493, 0.2489, 0.0016]], "relaxed_in": "r²SCAN", "starting_structure": "a calculated one from the Alexandria database"}, "values": {"sites": {"Zn1": {"Vzz_1e21_V_per_m2": null}, "Zn2": {"Vzz_1e21_V_per_m2": null}, "Al1": {"Vzz_1e21_V_per_m2": -0.39, "asymmetry": 0.75, "Vzz_axis": "along b", "isotope": "27Al", "quadrupole_coupling_size_MHz": 1.4, "highest_NQR_line_MHz": 0.386}, "Al2": {"Vzz_1e21_V_per_m2": -0.29, "asymmetry": 0.0, "Vzz_axis": "along b", "isotope": "27Al", "quadrupole_coupling_size_MHz": 1.04, "highest_NQR_line_MHz": 0.313}, "Al3": {"Vzz_1e21_V_per_m2": -0.35, "asymmetry": 0.64, "Vzz_axis": "along b", "isotope": "27Al", "quadrupole_coupling_size_MHz": 1.23, "highest_NQR_line_MHz": 0.345}, "Al4": {"Vzz_1e21_V_per_m2": 0.42, "asymmetry": 0.28, "Vzz_axis": "at 75° to its shortest bond (to Al)", "isotope": "27Al", "quadrupole_coupling_size_MHz": 1.49, "highest_NQR_line_MHz": 0.441}, "Al5": {"Vzz_1e21_V_per_m2": 0.53, "asymmetry": 0.69, "Vzz_axis": "at 78° to its shortest bond (to Al)", "isotope": "27Al", "quadrupole_coupling_size_MHz": 1.86, "highest_NQR_line_MHz": 0.519}, "Al6": {"Vzz_1e21_V_per_m2": -0.32, "asymmetry": 0.74, "Vzz_axis": "along c", "isotope": "27Al", "quadrupole_coupling_size_MHz": 1.14, "highest_NQR_line_MHz": 0.316}, "Al7": {"Vzz_1e21_V_per_m2": 0.58, "asymmetry": 0.63, "Vzz_axis": "at 16° to its shortest bond (to Zn)", "isotope": "27Al", "quadrupole_coupling_size_MHz": 2.07, "highest_NQR_line_MHz": 0.583}}}, "ground_state": {"method": "r²SCAN", "program": "dft", "energy_above_hull_meV_per_atom": 27, "magnetic_order": "none"}, "notes_on_the_results": {"notes": ["In 10²¹ V/m², Vzz comes out as −0.57 (asymmetry 0.08) at Zn1 and +0.58 (asymmetry 0.22) at Zn2. That isn't given as a value, since it changes much with the k-points.", "At Al1, a coarser mesh of k-points changes the gradient by 11%.", "At Al2, a coarser mesh of k-points changes the gradient by 21%.", "At Al3, a coarser mesh of k-points changes the gradient by 17%.", "At Al4, a coarser mesh of k-points changes the gradient by 13%.", "At Al5, a coarser mesh of k-points changes the gradient by 11%.", "At Al6, a coarser mesh of k-points changes the gradient by 13%.", "At Al7, a coarser mesh of k-points changes the gradient by 10%.", "By Löwdin's projections, Al4's p orbital along the axis of Vzz holds 0.75 electrons, and the two across it 0.71 each on average; Al5's p orbital along the axis of Vzz holds 0.87 electrons, and the two across it 0.74 each on average; Al7's p orbital along the axis of Vzz holds 0.83 electrons, and the two across it 0.71 each on average. These counts move charge from anions to cations, so they compare only between sites with like neighbours, and to about 0.03 electron. In our tests an imbalance of under 0.2 electron followed the gradient poorly."]}, "run_times": {"this_property": ["r²SCAN single point with electric field gradients, 2 runs (16 atoms): 11 s (392 k-points) and 16 s (720 k-points) on 16 vCPUs (AMD EPYC).", "r²SCAN single point (16 atoms, 392 k-points): 16 s on 16 vCPUs (AMD EPYC).", "Together these used 11 vCPU-minutes."]}}